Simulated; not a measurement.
{"formula": "PaSc3Ru3", "space_group": "R3m", "property": "Bader charges", "method": {"name": "r²SCAN, with Bader's analysis of the density", "program": "our DFT code", "known_error": "In our tests on over 100 crystals, our DFT code's and VASP's mean charges of an element differed by 0.01 e in the median, and by about 0.3 e at most, in perchlorates, where our DFT code's match a calculation with all the electrons."}, "notes": ["A Bader charge is not an oxidation state: in a salt it's usually smaller, and in an alloy it also counts how the atoms share the space.", "Our own script averages the atoms' charges, and gives any maximum of the density on a bond between two like atoms of a non-metal or metalloid to those atoms.", "Electrons between the atoms, as in an electride, count as an atom's unless the density has a maximum there.", "The values leave out spin–orbit coupling.", "The remaining notes are on the crystal's structure and ground state.", "Few compounds of Pa have been made, so a missing competing phase is likelier than usual.", "DFT can miss strong correlation in the 5f bands of protactinium, so the real states at the Fermi level may be quite different."], "structure": {"cell": {"a": 9.021, "c": 5.682}, "sites": [["Pa", "3a", 0, 0, 0], ["Sc", "9b", 0.1341, 0.8659, 0.4753], ["Ru", "9b", 0.1579, 0.8421, 0.9551]], "relaxed_in": "r²SCAN", "starting_structure": "a calculated one from the Alexandria database"}, "values": {"mean_charges_e": {"Pa": 0.82, "Sc": 1.47, "Ru": -1.74}, "mean_basin_volumes_Å3": {"Pa": 23.4, "Sc": 11.6, "Ru": 25.1}}, "ground_state": {"method": "r²SCAN", "program": "our DFT code", "energy_above_hull_meV_per_atom": 0, "magnetic_order": "none"}, "run_times": {"this_property": ["Our DFT code, r²SCAN single point with Bader charges (7 atoms, 9×9×9 k-mesh): 58 s on 4 vCPUs (Intel Xeon)."]}}